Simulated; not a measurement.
{"formula": "FrUBr6", "space_group": "R-3m", "property": "band gap", "method": {"name": "HSE06, without phonons or spin–orbit coupling", "program": "dft", "known_error": "We have no test on such magnets, and in our tests on four magnetic dioxides of actinides HSE06 missed the measured gap by 0.3 eV on average."}, "notes": ["Whether the gap is direct is judged in the zone of the magnetic cell, which is twice as large as the crystal's primitive cell and folds its bands.", "Spin–orbit coupling, which is left out, splits a partly filled f shell, and may change this gap markedly.", "The remaining notes are on the crystal's structure and ground state.", "Nearly all the compounds of Fr from which the hull is built are copies of like elements' compounds, so a missing competing phase is likelier than usual.", "The ground state's moments on uranium are the spins alone, without the orbital moments that spin–orbit coupling brings. The real moments on uranium, and their order, may be quite different, or they may vanish.", "r²SCAN+U can choose the wrong magnetic order, or give one to a crystal that really has none."], "structure": {"cell": {"a": 7.583, "c": 20.729}, "sites": [["Fr", "3a", 0, 0, 0], ["U", "3b", 0, 0, 0.5], ["Br", "18h", 0.1669, 0.8331, 0.4246]], "relaxed_in": "r²SCAN+U (U = 1 eV on uranium)", "starting_structure": "a guess, made by putting other elements into another crystal's structure, with its cell estimated from like compounds, by learned potentials and a fit to DFT's volumes"}, "values": {"band_gap_eV": 2.74, "gap_type": "indirect", "least_direct_gap_eV": 2.77, "band_gap_with_spin_orbit_eV": null, "sizes_of_the_largest_moments_within_atomic_spheres_μB": {"U": 1.16}}, "ground_state": {"method": "r²SCAN+U", "program": "dft", "energy_above_hull_meV_per_atom": 0, "band_gap_eV": 1.82, "band_gap_with_spin_orbit_eV": 1.67, "magnetic_order": "antiferromagnetic"}, "notes_on_the_results": {"notes": ["HSE06 with spin–orbit coupling isn't set up here for magnets. The change that the coupling makes in r²SCAN+U would leave a gap of 2.59 eV, but what it does to this partly filled shell there needn't hold in HSE06.", "The remaining notes are on the crystal's structure and ground state.", "The spins lie 7.6 Å or more apart and hardly couple, so they would be paramagnetic at all but the lowest temperatures."]}, "run_times": {"this_property": ["HSE06 single point with band energies, 2 runs (16 atoms, 8 k-points, bands at 5 k-points, spin-polarised): 9.9 to 12 min each on 32 vCPUs (Intel Xeon).", "PBEsol+U single point, 2 runs (16 atoms, 6 k-points, spin-polarised): 26 to 27 s each on 4 vCPUs (Intel Xeon).", "PBEsol+U search for the lowest filling of the orbitals (16 atoms, 6 k-points, spin-polarised, light settings): 87 s on 4 vCPUs (Intel Xeon).", "Together these used 12 vCPU-hours."]}}